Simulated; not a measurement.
{"step": "Si• + H₂O → Si–OH + H", "site": "a dangling bond on Si, backed by two Si and one Ge (a centre of the Pb family)", "place": "0.9 Å into the Si₀.₇₅Ge₀.₂₅ from interface 1, strained Si₀.₇₅Ge₀.₂₅(001) under SiO₂", "stack": "SiO₂ on strained Si₀.₇₅Ge₀.₂₅(001)", "series": ["a molecule that passivates one dangling bond and frees an H atom (at H106, a dangling bond on Si, backed by two Si and one Ge (a centre of the Pb family)) in a stack of SiO₂ on strained Si₀.₇₅Ge₀.₂₅(001), by the molecule", "the step X• + H₂O → X–OH + H (X is the site's own atom), at the dangling bonds in a stack of SiO₂ on strained Si₀.₇₅Ge₀.₂₅(001)", "X• + H₂O → X–OH + H (X is the site's own atom), at the dangling bond that H106 leaves in a stack of SiO₂ on Si(001) (model 3), and in stacks of the same bonding, by the channel's share of Ge"], "model": "The clean cell has 208 atoms and is 10.9 × 10.9 Å in the plane. It repeats 18 Å of Si₀.₇₅Ge₀.₂₅ and 12 Å of amorphous SiO₂, with no vacuum. In the plane the Si₀.₇₅Ge₀.₂₅ has r²SCAN's lattice constant of Si (a = 5.444 Å). The alloy is ordered, but its atoms that bond to the film's anions are all Si, and so are those that bear H. Its band edges are those of a 16-atom cell of another order, which in r²SCAN lay within 0.06 eV (about 10% of the gap) of the mean of six random 64-atom ones. The film is one small, fully bonded network of about 2.2 g/cm³, which stands in for the glass. The channel's atoms with one, two and three bonds to O number 2, 5 and 2 at interface 1, and 2, 5 and 0 at interface 2. The cell has the bonds of a model of SiO₂ on Si(001). That is one of 48 networks that were annealed by switching bonds under a model of springs, with six H atoms on chosen sorts of site. The learned potential PET-MAD relaxed the lowest, and r²SCAN chose among eight for a low energy, a clean gap, a small field in the channel and a usual density. The cell was aged until 47 anneals and pushes with PET-MAD proposed nothing that r²SCAN put 0.01 eV lower. r²SCAN then relaxed its atoms and its period. A real interface has many local structures, and this is only one. The disorder of so small a cell leaves a built-in field of about 0.5 V/nm in the film, in HSE06, which shifts its levels with depth. The alloy's order has two planes of pure Si and two of half Ge in turn, which a trend with depth will follow. The three planes beside interface 2 have no Ge.", "method": "Plane-wave PAW DFT in our DFT code, with waves that fade out about a cutoff of 510 eV and end at 561, the one k-point (¼, ¼, ¼) and 0.01 eV of Gaussian smearing. A model of springs sketched routes for this step, with its possible partners and the sides from which they meet. PET-MAD and another learned potential followed those, and proposed 8 routes. The meta-GGA r²SCAN took a single point at each one's top, and relaxed the ends of the lowest 5, with all atoms free in a fixed lattice. It ran a climbing-image nudged elastic band of five inner images on 3 of them, and the one with about the lowest top is given, with a preference for the named bonds and for low ends. The screened hybrid HSE06 then relaxed that route's ends and band again. The values in the double range-separated hybrid HISS and the long-range corrected hybrid LC-ωPBE are single points on HSE06's structures. The values in r²SCAN+rVV10 and the GGA RPBE are single points on r²SCAN's structures. The periodic images of each stage's fitted dipole are removed by this study's own model of layered dielectrics. Every functional's start, top and end were solved with a search for lower electronic states. This is one step at one site of one model, and another mechanism can be lower. The energies have no vibrations, tunnelling or temperature.", "known_errors": "Against 10 measured activation energies of H₂'s reaction with dangling bonds and of the H's loss, with zero-point terms, HSE06 was 0.35 eV off on average (16% of their size). That missed our marks, but beat predicting no change between like cases. The others' mean misses were: HISS 0.36 eV (17%), r²SCAN 0.39 eV (18%). At the Si and Ge of a channel, its barriers counted from H₂ in the gas were on average 0.33 eV too low (21%), and its energies to free an H atom 0.48 eV too high (18%). Some of the measured barriers count from H₂ dissolved in the oxide, which could move that first error by 0.1 eV (6%) either way. Those are all in Si, SiGe, SiC or SiO₂, and no other material's, passivant's or step's energy was checked. In 162 cases drawn at random, a wider search from another seed found a top over 0.1 eV lower in r²SCAN for 11, by up to 1.05 eV (65% of its barrier). In 124 cases, VASP's r²SCAN barrier on the same structures differed by 0.01 eV on average (0.9%). A site alone was relaxed once from the clean stack's structure, with no search for lower forms. ", "notes": ["In HSE06 and r²SCAN the H that is given off ends bonded to Si90, and not as a free atom.", "In HSE06, HISS, LC-ωPBE, r²SCAN, r²SCAN+rVV10 and RPBE the end has spin or a change of bonds elsewhere in the stack. Its energy then depends on this thin cell, so no barrier or reaction energy uses it."], "conventions": "The reaction energy is the end's less the start's. Each is this route's own local minimum, with the reactants or the products side by side, and their lowest form can lie well under it. Atoms keep their numbers in the clean stack, but for added ones and the site's own H, which follow those, and z runs across the layers. Each near atom is given in one periodic image, so a bond may cross the cell's edge. An IAO charge is an atom's charge in our DFT code's intrinsic atomic orbitals.", "bonds_in_HSE06": {"broken": ["Si81–Si90", "O209–H211"], "formed": ["Si90–H211", "Si100–O209"]}, "barrier_eV": {"HSE06": 1.0, "HISS": 1.12, "LC-ωPBE": 1.11, "r²SCAN": 0.99, "r²SCAN+rVV10": 1.0, "RPBE": 0.97}, "eV over the neutral dangling bond alone and H₂O in the gas": {"start": {"HSE06": -0.1, "HISS": -0.16, "LC-ωPBE": -0.12, "r²SCAN": -0.31, "r²SCAN+rVV10": -0.51, "RPBE": 0.28}, "top": {"HSE06": 0.89, "HISS": 0.96, "LC-ωPBE": 0.99, "r²SCAN": 0.68, "r²SCAN+rVV10": 0.49, "RPBE": 1.25}}, "agreement_of_the_functionals": {"spread_of_the_barrier": "0.15 eV, or 15% of HSE06's barrier"}, "paths": {"HSE06": {"distance_along_it_angstrom": [0.0, 1.97, 4.31, 6.82, 8.79, 10.12, 11.94], "uncorrected_energy_eV": [0.0, 0.1, 0.2, 0.04, 1.0, -0.02, -0.08], "lengths_angstrom": {"Si81–Si90": [2.38, 2.38, 2.38, 2.37, 2.44, 2.46, 3.58], "Si90–H211": [5.6, 4.95, 5.11, 3.56, 1.88, 1.49, 1.49], "Si100–O209": [2.91, 2.69, 2.41, 1.8, 1.73, 1.64, 1.64], "O209–H211": [0.96, 0.97, 0.96, 0.97, 1.26, 2.71, 2.6]}}, "r²SCAN": {"distance_along_it_angstrom": [0.0, 1.83, 4.81, 7.42, 8.68, 9.99, 10.33], "uncorrected_energy_eV": [0.0, 0.13, 0.17, 0.99, 0.03, -0.12, -0.14], "lengths_angstrom": {"Si81–Si90": [2.39, 2.39, 2.37, 2.45, 2.51, 3.43, 3.59], "Si90–H211": [5.63, 5.05, 4.21, 1.91, 1.5, 1.49, 1.49], "Si100–O209": [2.95, 2.78, 1.8, 1.75, 1.65, 1.65, 1.65], "O209–H211": [0.97, 0.97, 0.97, 1.25, 2.64, 2.64, 2.62]}}}, "hydrogen's_vibrations_in_r²SCAN": {"moving_atoms_with_all_others_held": ["H211"], "harmonic_modes_per_cm": {"start": [436, 1155, 3618], "top": ["1053i", 800, 1173], "end": [711, 842, 2139]}, "zero_point_energy_to_add_eV": {"barrier": {"H": -0.201, "D": -0.142}, "reverse_barrier": {"H": -0.107, "D": -0.075}, "reaction_energy": {"H": -0.094, "D": -0.067}}}, "rates": {"about": "Estimates as (kT/h) exp(−barrier/kT), with any zero-point term above, and with no entropy or tunnelling. They are for atoms that already lie as at that end, so the supply of a reactant isn't in them. A barrier under 0.15 eV has none, nor has a path with no top between its ends, or an end that is held or that lies over a dip. The isotope ratio is from the harmonic partition functions of the modes above. An error of 0.1 eV is a factor of 18 at 125 °C, and of 6 at 400 °C.", "forward at 125 °C": {"log10_per_second": {"HSE06": 2.8, "HISS": 1.3, "LC-ωPBE": 1.4, "r²SCAN": 2.9, "r²SCAN+rVV10": 2.8, "RPBE": 3.2}, "spread_in_decades": 1.9, "rate_over_that_with_D_for_every_moving_H": 6.0}, "forward at 400 °C": {"log10_per_second": {"HSE06": 7.2, "HISS": 6.3, "LC-ωPBE": 6.3, "r²SCAN": 7.2, "r²SCAN+rVV10": 7.2, "RPBE": 7.4}, "spread_in_decades": 1.1, "rate_over_that_with_D_for_every_moving_H": 3.0}}, "electrons_in_HSE06": {"gap of Si₀.₇₅Ge₀.₂₅, eV": 0.91, "start": {"iao_charges": {"O209": -0.77, "H210": 0.39, "H211": 0.4, "Si100": 0.0}, "hirshfeld_spins": {"Si100": 0.56}, "localised orbitals over the valence edge of Si₀.₇₅Ge₀.₂₅": [{"eV": -0.23, "spin": "up", "filling": 1.0, "largest_shares": {"Si100": 0.25, "Si87": 0.04}}, {"eV": 1.25, "spin": "down", "filling": 0.0, "largest_shares": {"Si100": 0.29, "Si92": 0.05}}]}, "top": {"iao_charges": {"O209": -0.69, "H210": 0.4, "H211": 0.18, "Si100": 0.43}, "hirshfeld_spins": {"Si90": 0.19, "Si82": 0.17, "H211": 0.13, "O209": 0.11}, "localised orbitals over the valence edge of Si₀.₇₅Ge₀.₂₅": [{"eV": 0.2, "spin": "up", "filling": 1.0, "largest_shares": {"Si82": 0.17, "H211": 0.17, "Si90": 0.11, "Si77": 0.08}}]}, "end": {"iao_charges": {"O209": -0.82, "H210": 0.37, "H211": -0.12, "Si100": 0.55}, "hirshfeld_spins": {"Si81": 0.47}}}, "ends_in_HSE06": {"start": [{"atom": "O209", "bonds_angstrom": {"H210": 0.961, "H211": 0.963}, "bond_angles_degrees": [105.4]}, {"atom": "H210", "bonds_angstrom": {"O209": 0.961}}, {"atom": "H211", "bonds_angstrom": {"O209": 0.963}}, {"atom": "Si100", "bonds_angstrom": {"Si105": 2.298, "Si92": 2.306, "Ge93": 2.381}, "bond_angles_degrees": [101.0, 113.1, 115.2]}], "end": [{"atom": "O209", "bonds_angstrom": {"H210": 0.967, "Si100": 1.643}, "bond_angles_degrees": [116.3]}, {"atom": "H210", "bonds_angstrom": {"O209": 0.967}}, {"atom": "H211", "bonds_angstrom": {"Si90": 1.488}}, {"atom": "Si100", "bonds_angstrom": {"O209": 1.643, "Si105": 2.305, "Si92": 2.321, "Ge93": 2.43}, "bond_angles_degrees": [100.3, 105.9, 108.2, 110.2, 115.6, 116.7]}]}, "near_atoms_in_HSE06_angstrom": {"start": {"H211": [-1.09, -1.78, 3.23], "O209": [-0.54, -2.46, 2.82], "H210": [-1.09, -3.25, 2.8], "Si90": [-0.38, 1.85, -0.99], "O108": [-1.09, 1.5, 0.51], "O107": [-2.33, -0.29, -0.56], "Si100": [0.59, -2.41, 0.14], "Si82": [0.79, 0.3, -2.37], "Ge93": [2.19, -1.1, -1.05], "Si97": [-2.6, 0.88, 0.53], "Si98": [0.8, 3.48, 0.15], "O203": [1.61, 2.86, 1.41], "O171": [3.4, 0.9, 1.49], "Si89": [-3.39, -1.27, -1.34], "O197": [-3.1, 0.16, 1.88], "Si101": [3.9, 0.04, 0.2], "Si92": [-0.58, -3.85, -1.23], "Si83": [-1.97, -2.58, -2.61], "Si81": [-1.84, 2.93, -2.53], "O174": [2.54, -2.13, 2.55], "Si105": [1.93, -3.42, 1.71], "Si123": [2.91, 2.28, 2.17], "O172": [1.18, -0.33, 4.12], "Si135": [2.21, -1.58, 4.04], "Si138": [-3.42, 0.19, 3.46], "O192": [-2.76, -1.18, 4.07], "O200": [1.44, -4.49, 2.86], "O190": [-2.3, -4.79, 1.52], "Si99": [-1.59, -5.43, 0.19], "O206": [1.61, -2.81, 4.9], "Si131": [-3.68, -4.34, 2.22], "O204": [-3.26, -3.81, 3.69], "Si134": [-3.43, -2.53, 4.67], "Si117": [1.21, -4.32, 4.46], "O183": [-0.32, -4.73, 4.8], "O145": [-2.71, -2.81, 6.07]}, "top, those over 0.1 Å from the start": {"H211": [0.0, 0.0, 0.0], "O209": [-0.23, -1.07, 0.64], "H210": [-1.2, -1.07, 0.46], "Si90": [-0.4, 1.68, -0.75], "O108": [-1.38, 1.72, 0.68], "O107": [-2.46, -0.25, -0.38], "Si100": [0.7, -2.4, 0.05], "Ge93": [2.29, -1.11, -1.16], "Si97": [-2.83, 1.01, 0.62], "O203": [1.64, 2.93, 1.51], "O197": [-3.36, 0.25, 1.93], "Si81": [-1.74, 2.82, -2.44], "Si138": [-3.49, 0.18, 3.53], "O200": [1.31, -4.45, 2.84], "O206": [1.48, -2.84, 4.9]}, "end, those over 0.1 Å from the start": {"H211": [0.93, 0.46, 0.67], "O209": [-0.53, -1.66, 1.07], "H210": [-1.24, -1.22, 0.57], "Si90": [0.13, 1.38, -0.18], "O108": [-1.26, 1.6, 0.7], "Si97": [-2.73, 0.95, 0.54], "Si98": [0.91, 3.49, 0.31], "O203": [1.83, 3.22, 1.63], "O171": [3.42, 1.02, 1.42], "O197": [-3.3, 0.17, 1.84], "Si81": [-1.87, 2.96, -2.69], "Si123": [3.04, 2.34, 2.26], "Si134": [-3.34, -2.52, 4.65]}}, "other_routes_in_r²SCAN": ["Its top lies 0.27 eV over the given one's.", "Its top lies 0.06 eV over the given one's."], "run_times": ["r²SCAN relaxation in our DFT code (208 atoms): 37 s on 16 vCPUs (AMD EPYC).", "r²SCAN single point with a search for lower states in our DFT code, 5 runs (207 to 210 atoms): 97 to 643 s each on 16 vCPUs (AMD EPYC, Intel Xeon).", "sketches of the reaction's routes from a model of springs: 6 s on 2 vCPUs (AMD EPYC).", "searches for saddles and their ends with a learned potential, and not DFT (210 atoms): 111 s on one shared H100.", "r²SCAN single point in our DFT code, 8 runs (210 atoms): 49 to 125 s each on 16 vCPUs (AMD EPYC, Intel Xeon).", "r²SCAN relaxation of a reaction's end in our DFT code, 15 runs (207 to 210 atoms): 101 to 595 s each on 16 vCPUs (AMD EPYC, Intel Xeon).", "search of the reaction's routes with the learned potential PET-MAD (210 atoms): 661 s on 16 vCPUs (Intel Xeon).", "r²SCAN elastic band in our DFT code, 3 runs (210 atoms): 2,018 to 4,103 s each on 16 vCPUs (AMD EPYC).", "HSE06 relaxation in our DFT code (208 atoms): 221 s on 16 vCPUs (AMD EPYC).", "HSE06 single point with a search for lower states in our DFT code, 5 runs (207 to 210 atoms): 31 to 61 s each on one H100.", "HSE06 relaxation of a reaction's end in our DFT code, 2 runs (210 atoms): 20 s each on one H100.", "HSE06 elastic band in our DFT code (210 atoms): 259 s on one H100.", "HSE06 relaxation of a reaction's end in our DFT code (207 atoms): 16 s on one H200.", "HISS single point with a search for lower states in our DFT code, 3 runs (210 atoms): 43 to 86 s each on one H100.", "HISS single point with a search for lower states in our DFT code, 2 runs (207 to 208 atoms): 46 to 58 s each on one H200.", "RPBE single point with a search for lower states in our DFT code, 5 runs (207 to 210 atoms): 51 to 722 s each on 16 vCPUs (AMD EPYC, Intel Xeon).", "r²SCAN+rVV10 single point with a search for lower states in our DFT code, 5 runs (207 to 210 atoms): 75 to 403 s each on 16 vCPUs (AMD EPYC, Intel Xeon).", "LC-ωPBE single point with a search for lower states in our DFT code, 4 runs (207 to 210 atoms): 62 to 159 s each on one H100.", "LC-ωPBE single point with a search for lower states in our DFT code (208 atoms): 63 s on one H200.", "r²SCAN displacements of hydrogen in our DFT code, 3 runs (210 atoms): 213 to 1,383 s each on 16 vCPUs (AMD EPYC, Intel Xeon)."]}